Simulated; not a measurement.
{"formula": "SiC", "space_group": "R3m", "property": "dielectric response", "method": {"name": "r²SCAN perturbation theory, at 0 K", "program": "dft", "known_error": "In our tests against measurements, in r²SCAN, electronic permittivities of main-group and closed-shell compounds were typically 4% too high (65 crystals), and static ones under 20 were 4% off (85, mostly measured at room temperature)."}, "notes": ["The indices and the reflectance, at normal incidence, hold well below the gap and above the vibrations, and the polarisability is by Clausius and Mossotti's relation. A single permittivity is a mean over directions, and the single index and the reflectance follow from the mean electronic permittivity. The principal indices are listed lowest first, and the birefringence is their spread.", "Tensors have x along a and y in the plane of a and b, and a Born tensor is that of the atom at its site's listed position, with a row for each direction of the field. An element's sites are numbered in the structure's order.", "The listed frequencies are harmonic, at Γ and transverse, with each degenerate set given once. Stability away from Γ wasn't calculated.", "The static permittivity is for a cell that keeps its shape, so it leaves out any part from a piezoelectric strain.", "The remaining notes are on the crystal's structure and ground state.", "The gap in r²SCAN is typically 20 to 30% too narrow, by our tests."], "caution": "Some of these results are doubtful; see the notes after them.", "structure": {"cell": {"a": 3.078, "c": 128.413}, "sites": [["Si", "3a", 0, 0, 0], ["Si", "3a", 0, 0, 0.0392], ["Si", "3a", 0, 0, 0.0785], ["Si", "3a", 0, 0, 0.1569], ["Si", "3a", 0, 0, 0.1961], ["Si", "3a", 0, 0, 0.2745], ["Si", "3a", 0, 0, 0.3137], ["Si", "3a", 0, 0, 0.3922], ["Si", "3a", 0, 0, 0.451], ["Si", "3a", 0, 0, 0.5098], ["Si", "3a", 0, 0, 0.5686], ["Si", "3a", 0, 0, 0.6275], ["Si", "3a", 0, 0, 0.6863], ["Si", "3a", 0, 0, 0.7647], ["Si", "3a", 0, 0, 0.804], ["Si", "3a", 0, 0, 0.8824], ["Si", "3a", 0, 0, 0.9216], ["C", "3a", 0, 0, 0.0147], ["C", "3a", 0, 0, 0.0539], ["C", "3a", 0, 0, 0.0932], ["C", "3a", 0, 0, 0.1716], ["C", "3a", 0, 0, 0.2108], ["C", "3a", 0, 0, 0.2892], ["C", "3a", 0, 0, 0.3285], ["C", "3a", 0, 0, 0.4069], ["C", "3a", 0, 0, 0.4658], ["C", "3a", 0, 0, 0.5246], ["C", "3a", 0, 0, 0.5834], ["C", "3a", 0, 0, 0.6422], ["C", "3a", 0, 0, 0.701], ["C", "3a", 0, 0, 0.7794], ["C", "3a", 0, 0, 0.8187], ["C", "3a", 0, 0, 0.8971], ["C", "3a", 0, 0, 0.9363]], "relaxed_in": "r²SCAN", "starting_structure": "a calculated one from the Materials Project"}, "values": {"static_permittivity": 9.93, "electronic_permittivity": 6.61, "ionic_permittivity": 3.32, "refractive_index": 2.57, "principal_refractive_indices": [2.558, 2.558, 2.598], "birefringence": 0.04, "reflectance_below_the_gap": 0.194, "electronic_polarisability_Å3_per_formula_unit": 3.21, "static_permittivity_tensor": [[9.78, 0, 0], [0, 9.78, 0], [0, 0, 10.2]], "electronic_permittivity_tensor": [[6.54, 0, 0], [0, 6.54, 0], [0, 0, 6.75]], "born_charges_e": [{"site": "Si1", "mean": 2.75, "tensor": [[2.72, 0, 0], [0, 2.72, 0], [0, 0, 2.79]]}, {"site": "Si2", "mean": 2.77, "tensor": [[2.7, 0, 0], [0, 2.7, 0], [0, 0, 2.9]]}, {"site": "Si3", "mean": 2.77, "tensor": [[2.7, 0, 0], [0, 2.7, 0], [0, 0, 2.9]]}, {"site": "Si4", "mean": 2.75, "tensor": [[2.72, 0, 0], [0, 2.72, 0], [0, 0, 2.79]]}, {"site": "Si5", "mean": 2.77, "tensor": [[2.7, 0, 0], [0, 2.7, 0], [0, 0, 2.89]]}, {"site": "Si6", "mean": 2.75, "tensor": [[2.72, 0, 0], [0, 2.72, 0], [0, 0, 2.79]]}, {"site": "Si7", "mean": 2.77, "tensor": [[2.7, 0, 0], [0, 2.7, 0], [0, 0, 2.89]]}, {"site": "Si8", "mean": 2.67, "tensor": [[2.7, 0, 0], [0, 2.7, 0], [0, 0, 2.63]]}, {"site": "Si9", "mean": 2.67, "tensor": [[2.69, 0, 0], [0, 2.69, 0], [0, 0, 2.62]]}, {"site": "Si10", "mean": 2.67, "tensor": [[2.69, 0, 0], [0, 2.69, 0], [0, 0, 2.62]]}, {"site": "Si11", "mean": 2.67, "tensor": [[2.69, 0, 0], [0, 2.69, 0], [0, 0, 2.62]]}, {"site": "Si12", "mean": 2.67, "tensor": [[2.69, 0, 0], [0, 2.69, 0], [0, 0, 2.62]]}, {"site": "Si13", "mean": 2.67, "tensor": [[2.69, 0, 0], [0, 2.69, 0], [0, 0, 2.63]]}, {"site": "Si14", "mean": 2.75, "tensor": [[2.72, 0, 0], [0, 2.72, 0], [0, 0, 2.8]]}, {"site": "Si15", "mean": 2.77, "tensor": [[2.7, 0, 0], [0, 2.7, 0], [0, 0, 2.89]]}, {"site": "Si16", "mean": 2.75, "tensor": [[2.72, 0, 0], [0, 2.72, 0], [0, 0, 2.79]]}, {"site": "Si17", "mean": 2.77, "tensor": [[2.7, 0, 0], [0, 2.7, 0], [0, 0, 2.89]]}, {"site": "C1", "mean": -2.74, "tensor": [[-2.69, 0, 0], [0, -2.69, 0], [0, 0, -2.82]]}, {"site": "C2", "mean": -2.72, "tensor": [[-2.68, 0, 0], [0, -2.68, 0], [0, 0, -2.8]]}, {"site": "C3", "mean": -2.73, "tensor": [[-2.71, 0, 0], [0, -2.71, 0], [0, 0, -2.77]]}, {"site": "C4", "mean": -2.73, "tensor": [[-2.69, 0, 0], [0, -2.69, 0], [0, 0, -2.82]]}, {"site": "C5", "mean": -2.73, "tensor": [[-2.71, 0, 0], [0, -2.71, 0], [0, 0, -2.77]]}, {"site": "C6", "mean": -2.73, "tensor": [[-2.69, 0, 0], [0, -2.69, 0], [0, 0, -2.82]]}, {"site": "C7", "mean": -2.73, "tensor": [[-2.71, 0, 0], [0, -2.71, 0], [0, 0, -2.77]]}, {"site": "C8", "mean": -2.72, "tensor": [[-2.72, 0, 0], [0, -2.72, 0], [0, 0, -2.73]]}, {"site": "C9", "mean": -2.72}, {"site": "C10", "mean": -2.72}, {"site": "C11", "mean": -2.72}, {"site": "C12", "mean": -2.72}, {"site": "C13", "mean": -2.72, "tensor": [[-2.72, 0, 0], [0, -2.72, 0], [0, 0, -2.73]]}, {"site": "C14", "mean": -2.73, "tensor": [[-2.69, 0, 0], [0, -2.69, 0], [0, 0, -2.82]]}, {"site": "C15", "mean": -2.73, "tensor": [[-2.71, 0, 0], [0, -2.71, 0], [0, 0, -2.77]]}, {"site": "C16", "mean": -2.73, "tensor": [[-2.69, 0, 0], [0, -2.69, 0], [0, 0, -2.82]]}, {"site": "C17", "mean": -2.73, "tensor": [[-2.71, 0, 0], [0, -2.71, 0], [0, 0, -2.77]]}], "infrared_active_frequencies_cm-1": [57, 57, 104, 104, 109, 110, 154, 158, 195, 196, 205, 205, 225, 226, 248, 250, 263, 264, 271, 271, 299, 302, 388, 389, 466, 467, 531, 535, 583, 584, 612, 612, 769, 769, 770, 771, 772, 774, 781, 782, 786, 786, 789, 790, 792, 796, 796, 799, 799, 800, 847, 847, 862, 862, 884, 886, 909, 910, 930, 932, 946, 952, 962, 963, 970, 970], "permittivity_that_each_adds": [0.0, 0.0, 0.0, 0.0, 0.0, 0.0, 0.0, 0.0, 0.0, 0.0, 0.0, 0.0, 0.0, 0.0, 0.0, 0.0, 0.0, 0.0, 0.0, 0.0, 0.0, 0.0, 0.0, 0.0, 0.0, 0.0, 0.0, 0.0, 0.0, 0.0, 0.0, 0.0, 0.0, 0.0, 0.0, 0.0, 0.0, 0.0, 0.0, 0.0, 0.0, 0.0, 1.16, 0.0, 0.0, 0.0, 0.0, 0.02, 0.0, 2.13, 0.0, 0.0, 0.0, 0.0, 0.0, 0.0, 0.0, 0.0, 0.0, 0.0, 0.0, 0.0, 0.0, 0.0, 0.0, 0.0], "other_optical_frequencies_cm-1": [], "highest_polar_longitudinal_frequency_cm-1": 978}, "measured": ["Measured on SiC (phase not stated): electronic permittivity 6.7 (approximate).", "Measured on SiC (α): electronic permittivity 6.7 (from n squared).", "Measured on SiC (phase not stated): electronic permittivity 6.5.", "Measured on SiC (3-layer polytype, F-43m): highest zone-centre phonon 795 cm⁻¹ (Raman).", "Measured on SiC (3C (zinc blende), F-43m): highest zone-centre phonon 797.5 cm⁻¹ (292 K, FTIR reflectance).", "Measured on SiC (phase not stated): refractive index 2.55.", "Measured on SiC (hexagonal, P63mc): refractive index 2.68 (single crystal, at 495.9 nm, 298 K).", "Measured on SiC (phase not stated): refractive index 2.65 (powder).", "Measured on SiC (α (4H or 6H)): size of the birefringence 0.043 (single crystal, at 589 nm).", "Measured on SiC (hexagonal (synthetic moissanite), P63mc): size of the birefringence 0.043 (single crystal, at 589 nm).", "Measured on SiC (phase not stated): static permittivity 10 (at high frequency).", "Measured on SiC (phase not stated): static permittivity 10.03.", "Measured on SiC (phase not stated): static permittivity 9.72 (300 K).", "Measured on SiC (cubic, F-43m): zone-centre LO phonon 972 cm⁻¹.", "Measured on SiC (3C, F-43m): zone-centre LO phonon 972 cm⁻¹ (bulk value)."], "ground_state": {"method": "r²SCAN", "program": "dft", "energy_above_hull_meV_per_atom": 0, "magnetic_order": "none"}, "notes_on_the_results": {"notes": ["The k-mesh may be coarse for the vibrations. It wasn't refined further, since a small error in their forces would change the static permittivity by under 4%.", "Of the 3.32 that the ions add to the mean permittivity, 2.13 comes from the vibration at 800 cm⁻¹ (kinetic energy 70% C and 30% Si) and 1.16 from that at 789 cm⁻¹ (70% C and 30% Si). The polar vibrations' mean frequency, weighted by what each adds and taken over inverse squares, is 796 cm⁻¹.", "The lowest optical vibration's kinetic energy is 70% Si and 30% C, and the highest one's 70% C and 30% Si."]}, "run_times": {"this_property": ["r²SCAN DFPT Γ-point phonons, permittivity and Born charges with their ground state (34 atoms, 64 k-points, further k-points of its own for the field's response): 2.7 min on 16 vCPUs (AMD EPYC)."]}}